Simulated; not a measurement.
{"formula": "SrYO(BO3)", "space_group": "Pnma", "property": "electronic permittivity and Born charges", "method": {"name": "HSE06 perturbation theory, with the ions held, on the structure from r²SCAN", "program": "dft", "known_error": "In our tests of HSE06 on 19 crystals without moments, the electronic permittivity was typically 2% from the measured one, and at worst 35% too low."}, "notes": ["The indices and the reflectance, at normal incidence, hold well below the gap and above the vibrations, and the polarisability is by Clausius and Mossotti's relation. A single permittivity is a mean over directions, and the single index and the reflectance follow from the mean electronic permittivity. The principal indices are listed lowest first, and the birefringence is their spread.", "Tensors have x along a and y in the plane of a and b, and a Born tensor is that of the atom at its site's listed position, with a row for each direction of the field. An element's sites are numbered in the structure's order.", "The structure's stability wasn't tested in HSE06.", "The remaining notes are on the crystal's structure and ground state.", "The gap in r²SCAN is typically 20 to 30% too narrow, by our tests."], "structure": {"cell": {"a": 10.925, "b": 3.643, "c": 9.628}, "sites": [["Sr", "4c", 0.0843, 0.25, 0.1561], ["Y", "4c", 0.1097, 0.25, 0.5828], ["B", "4c", 0.2059, 0.25, 0.8645], ["O", "4c", 0.0019, 0.25, 0.3855], ["O", "4c", 0.0786, 0.25, 0.8605], ["O", "4c", 0.2655, 0.25, 0.9907], ["O", "4c", 0.2701, 0.25, 0.7406]], "relaxed_in": "r²SCAN", "starting_structure": "a guess, made by putting other elements into another crystal's structure, and relaxing or resizing it with learned potentials"}, "values": {"electronic_permittivity": 3.01, "refractive_index": 1.74, "principal_refractive_indices": [1.708, 1.746, 1.753], "birefringence": 0.045, "reflectance_below_the_gap": 0.072, "electronic_polarisability_Å3_per_formula_unit": 9.18, "electronic_permittivity_tensor": [[3.05, 0, 0], [0, 2.92, 0], [0, 0, 3.07]], "born_charges_e": [{"site": "Sr", "mean": 2.49, "tensor": [[2.64, 0, -0.24], [0, 2.26, 0], [-0.3, 0, 2.57]]}, {"site": "Y", "mean": 3.59, "tensor": [[3.36, 0, 0.41], [0, 4.03, 0], [0.38, 0, 3.37]]}, {"site": "B", "mean": 2.06, "tensor": [[2.81, 0, 0.32], [0, 0.44, 0], [0.16, 0, 2.93]]}, {"site": "O1", "mean": -2.32, "tensor": [[-2.01, 0, -0.12], [0, -2.65, 0], [-0.06, 0, -2.28]]}, {"site": "O2", "mean": -1.93, "tensor": [[-2.67, 0, -0.1], [0, -1.28, 0], [-0.09, 0, -1.84]]}, {"site": "O3", "mean": -1.98, "tensor": [[-2.04, 0, -0.67], [0, -1.55, 0], [-0.55, 0, -2.34]]}, {"site": "O4", "mean": -1.91, "tensor": [[-2.08, 0, 0.19], [0, -1.26, 0], [0.19, 0, -2.39]]}]}, "ground_state": {"method": "r²SCAN", "program": "dft", "energy_above_hull_meV_per_atom": 0, "magnetic_order": "none"}, "run_times": {"this_property": ["HSE06 single point (28 atoms, 6 k-points): 11 s on 16 vCPUs (AMD EPYC).", "HSE06 DFPT permittivity and Born charges with their ground state (28 atoms, 6 k-points, further k-points of its own for the field's response): 58 s on 16 vCPUs (AMD EPYC).", "Together these used 18 vCPU-minutes."]}}